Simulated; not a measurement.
{"material": "amorphous SiO₂/largely crystalline HfO₂ with an oxide layer of 50% Ge and 50% La, at 3.6×10¹⁴ cations/cm²", "family": "thinner and thicker dipole layers between amorphous silica and largely crystalline hafnia", "design": {"dopant": "La", "codopant": "Ge", "share": 50, "cations": 4}, "added_cations_1e14_per_cm2": {"Ge": 1.81, "La": 1.81}, "method": "Learned potentials made this structure. NEP89 quenched the two films, and PET-MAD relaxed them, and then, with every mass set to 25 u, melted the middle of the stack at 5000 K, held it at 3200 K for 4.5 ps, cooled it to 1400 K in 9 ps and then to 100 K, and relaxed it. r²SCAN at 500 eV (PAW, Γ point, dipole correction) then relaxed it for up to 12 steps, towards 0.12 eV/Å. Atoms tagged 0 stayed where the potentials put them, and those tagged 2 moved as one body. The undoped stacks' and crystalline oxides' values were calculated beforehand in the DFT code, with the same PAW files. A threshold shift is the vacuum step of a blank, which is the same stack with a layer of HfO₂, less this stack's. The blank's layer has as many cations as this one. What HSE06 adds to the blank is taken from a blank with eight. No cell was tested for whether bonds still join the silica to the hafnia.", "check_against_measurements": "At this dose the method failed its check. With La, Al and Y, mean shifts from the blank were 0.165 V off, where predicting no shift gives 0.166, though the three came out in the measured order. From the stack with no layer, which wasn't the check's zero, they were 0.05 V off. The measured values were interpolated or scaled from other doses, and the other elements and quantities are unchecked at this one. No measured shift was compared for Ge. Measured with La alone, in other stacks: −55 mV for each 10¹⁴/cm² (Suarez-Segovia et al., IEEE Electron Device Letters), and −0.35 V from a cap of unknown dose (Sato et al., VLSI Symposium 2008).", "limits": "There is no silicon channel, gate metal or fixed charge, and the layer was put at the interface by hand. The potentials have no explicit long-range electrostatics. PET-MAD's energies favour large dipoles more than r²SCAN's do, so it probably exaggerates differences between layers. The slab's free faces can set its gap. The melt's height is fixed by an assumed volume for each oxide, which the added thickness mostly repeats.", "note": "This is one small glass. Its step scatters from glass to glass by 0.6 to 1.2 V, depending on the layer, so only the mean of many is a prediction. A state's shares are as the DFT code divides it among the atoms, and another division would give other shares.", "zero_of_the_shifts": "The blank only adds HfO₂ to HfO₂, which should shift nothing, yet its vacuum step lies 0.21 ± 0.05 V from that of the stack with no layer, for an unknown cause. So the zero of these shifts is unsure by about that much, and those from the blank were mostly more negative than the measured ones.", "threshold_shift_of_all_cells_V": {"mean": -0.225, "standard_error": 0.069, "cells": 127, "mean_from_the_stack_with_no_layer": -0.007}, "r2SCAN": {"vacuum_step_hafnia_less_silica_eV": -1.852, "slab_gap_eV": 4.196, "highest_filled_state_shares": {"O": 0.94, "Si": 0.02, "Hf": 0.02, "La": 0.02, "Ge": 0.0}, "lowest_empty_state_shares": {"O": 0.41, "Si": 0.0, "Hf": 0.59, "La": 0.0, "Ge": 0.0}, "threshold_shift_V": -0.023, "largest_force_left_eV_per_angstrom": 0.096, "dopants": {"Ge": {"effective_coordination_number": 3.99, "oxygen_bond_angstrom": 1.756, "share_of_its_oxygens_on_Si": 0.57, "share_of_its_oxygens_on_Hf": 0.14}, "La": {"effective_coordination_number": 4.84, "oxygen_bond_angstrom": 2.395, "share_of_its_oxygens_on_Si": 0.5, "share_of_its_oxygens_on_Hf": 0.6}}, "Si_O_Si_bridges": 43, "oxygens_on_one_Si": 10, "O_O_bonds": 0}, "structure_from_the_learned_potentials": {"cell_angstrom": [10.5, 10.5, 28.0], "elements": "O Si Si Si O O O Si O O O Si Si O Si O Si Si Si O Si O O Si O O O Si Si O O O O O Si O O Si O O Si O O O O Si O O Si O O O O Si O Si O O O Si Si O O Si O O O O O O O O Hf O O Hf O O O O Hf O O Hf Hf O Hf O O O Hf O Hf O O O O O Hf O Hf O O O Hf O O Hf O O Hf Hf O O Hf O O O O Hf Hf O O O O Hf O Hf O O Hf O O O Hf O O O Hf O Hf O O Hf O O O La Ge O O La O O Ge", "tags": "11100011111001000110111001011001110001011000001100101011000001110010000121212211121221122211111221212111221211112122221122111122221211222222112111111111111", "positions_angstrom": [[6.359, 4.501, 12.635], [4.517, 2.614, 11.039], [6.602, 7.071, 9.394], [1.159, 3.825, 6.182], [6.919, 7.622, 6.198], [6.469, 1.469, 6.419], [10.402, 4.031, 10.061], [10.198, 4.03, 11.646], [1.739, 9.654, 10.846], [7.924, 1.274, 11.291], [6.265, 8.92, 13.194], [8.874, 3.632, 6.508], [10.361, 4.846, 8.683], [10.417, 1.481, 15.2], [3.841, 4.795, 5.986], [1.033, 4.197, 7.769], [7.846, 0.888, 7.097], [6.929, 1.095, 10.051], [4.282, 10.298, 10.283], [4.77, 3.497, 5.587], [7.383, 5.437, 11.745], [0.774, 4.969, 12.376], [9.168, 5.756, 17.775], [8.081, 8.376, 7.082], [1.217, 0.791, 8.419], [8.697, 4.499, 11.971], [1.856, 8.238, 7.6], [10.358, 0.151, 14.323], [0.732, 10.314, 9.692], [8.982, 2.022, 6.801], [10.392, 9.069, 9.052], [6.007, 2.405, 10.404], [5.891, 7.769, 10.633], [2.16, 6.307, 14.404], [2.26, 1.358, 7.316], [3.602, 4.779, 7.585], [3.718, 9.927, 8.809], [9.396, 1.133, 11.877], [2.317, 4.683, 5.394], [10.116, 2.544, 12.328], [5.274, 3.794, 13.664], [7.567, 8.204, 8.641], [1.594, 2.268, 6.168], [10.159, 4.002, 5.556], [4.715, 6.122, 5.664], [6.066, 3.047, 6.47], [3.95, 3.835, 10.103], [5.887, 10.388, 10.105], [0.318, 7.854, 8.075], [0.245, 6.421, 8.849], [4.133, 9.262, 11.5], [8.157, 9.908, 6.541], [10.239, 0.658, 10.607], [4.162, 3.597, 8.528], [4.533, 4.917, 14.577], [5.33, 8.28, 12.068], [7.372, 3.883, 5.946], [3.384, 2.216, 8.129], [7.768, 0.681, 8.682], [3.17, 9.232, 7.433], [5.41, 7.195, 6.674], [4.344, 2.992, 12.593], [7.204, 5.706, 10.127], [1.664, 9.209, 12.463], [5.585, 6.609, 8.189], [2.811, 0.039, 6.54], [3.701, 1.238, 10.772], [9.612, 7.793, 6.954], [8.996, 4.578, 7.83], [4.389, 8.449, 6.742], [5.712, 3.369, 8.042], [4.542, 6.987, 12.74], [4.126, 0.176, 22.178], [1.221, 7.237, 17.083], [5.599, 0.178, 20.793], [3.103, 0.376, 18.385], [2.834, 8.934, 22.55], [8.119, 7.176, 20.598], [1.041, 0.013, 13.214], [6.754, 8.978, 18.925], [0.632, 2.136, 17.013], [8.122, 3.677, 20.6], [7.161, 5.509, 15.273], [4.127, 3.677, 22.18], [6.711, 5.43, 21.084], [1.585, 9.048, 18.942], [0.515, 5.205, 17.218], [5.594, 7.178, 20.79], [0.028, 1.927, 22.601], [0.027, 8.928, 22.603], [5.835, 2.0, 16.709], [4.496, 0.336, 16.628], [8.181, 3.773, 18.439], [7.164, 1.912, 18.908], [1.718, 5.42, 18.967], [2.873, 0.178, 20.592], [5.274, 8.926, 22.606], [9.198, 8.677, 18.132], [9.378, 3.677, 22.181], [0.687, 7.873, 12.471], [1.46, 5.432, 21.079], [1.775, 1.876, 18.92], [7.723, 2.96, 16.685], [5.156, 3.869, 17.138], [1.464, 1.929, 21.077], [0.343, 7.18, 20.788], [10.495, 3.929, 15.824], [6.714, 1.927, 21.086], [5.931, 2.703, 14.72], [2.133, 3.67, 17.035], [5.461, 9.105, 16.994], [7.878, 7.154, 18.457], [5.598, 3.678, 20.793], [10.112, 3.436, 18.262], [1.463, 8.93, 21.076], [0.348, 0.179, 20.787], [0.025, 5.429, 22.603], [5.272, 5.428, 22.606], [9.796, 6.228, 14.445], [3.461, 3.828, 18.446], [9.376, 7.178, 22.18], [8.125, 0.171, 20.6], [4.369, 1.984, 18.467], [4.069, 5.899, 17.927], [6.931, 5.378, 18.966], [8.112, 0.081, 18.463], [2.871, 3.68, 20.596], [9.381, 0.175, 22.179], [8.085, 5.43, 22.554], [8.088, 1.93, 22.555], [0.398, 9.255, 17.209], [2.831, 5.433, 22.55], [6.691, 7.43, 16.843], [9.884, 0.599, 17.783], [6.712, 8.928, 21.083], [2.867, 7.187, 20.594], [0.346, 3.68, 20.788], [2.835, 1.93, 22.549], [4.124, 7.179, 22.179], [5.275, 1.927, 22.606], [2.721, 7.25, 18.5], [10.14, 9.325, 15.265], [8.085, 8.927, 22.556], [5.424, 5.674, 16.193], [6.981, 0.054, 16.8], [4.046, 8.873, 18.34], [9.109, 0.274, 13.243], [7.957, 7.816, 14.362], [0.689, 6.384, 13.441], [4.469, 7.602, 15.612], [2.795, 8.878, 13.606], [8.579, 3.845, 14.629], [7.706, 6.797, 12.477], [1.764, 0.263, 16.869], [3.526, 7.368, 14.106]]}, "structure_after_r2SCAN": {"cell_angstrom": [10.5, 10.5, 28.0], "elements": "O Si Si Si O O O Si O O O Si Si O Si O Si Si Si O Si O O Si O O O Si Si O O O O O Si O O Si O O Si O O O O Si O O Si O O O O Si O Si O O O Si Si O O Si O O O O O O O O Hf O O Hf O O O O Hf O O Hf Hf O Hf O O O Hf O Hf O O O O O Hf O Hf O O O Hf O O Hf O O Hf Hf O O Hf O O O O Hf Hf O O O O Hf O Hf O O Hf O O O Hf O O O Hf O Hf O O Hf O O O La Ge O O La O O Ge", "tags": "11100011111001000110111001011001110001011000001100101011000001110010000121212211121221122211111221212111221211112122221122111122221211222222112111111111111", "positions_angstrom": [[6.424, 4.666, 12.537], [4.513, 2.667, 11.038], [6.596, 7.096, 9.37], [1.159, 3.825, 6.182], [6.919, 7.622, 6.198], [6.469, 1.469, 6.419], [10.473, 4.005, 10.031], [10.257, 4.072, 11.598], [1.79, 9.711, 10.762], [7.909, 1.341, 11.249], [6.266, 8.984, 13.144], [8.874, 3.632, 6.508], [10.361, 4.846, 8.683], [10.481, 1.663, 14.951], [3.841, 4.795, 5.986], [1.033, 4.197, 7.769], [7.846, 0.888, 7.097], [6.904, 1.123, 10.023], [4.249, 10.342, 10.278], [4.77, 3.497, 5.587], [7.475, 5.557, 11.659], [0.808, 5.011, 12.36], [9.385, 6.096, 17.458], [8.081, 8.376, 7.082], [1.217, 0.791, 8.419], [8.77, 4.595, 11.874], [1.856, 8.238, 7.6], [10.465, 0.301, 14.137], [0.731, 10.323, 9.657], [8.982, 2.022, 6.801], [10.392, 9.069, 9.052], [5.984, 2.434, 10.378], [5.877, 7.786, 10.612], [2.244, 6.311, 14.369], [2.26, 1.358, 7.316], [3.602, 4.779, 7.585], [3.718, 9.927, 8.809], [9.394, 1.193, 11.77], [2.317, 4.683, 5.394], [10.114, 2.59, 12.261], [5.353, 3.975, 13.581], [7.567, 8.204, 8.641], [1.594, 2.268, 6.168], [10.159, 4.002, 5.556], [4.715, 6.122, 5.664], [6.066, 3.047, 6.47], [3.93, 3.865, 10.092], [5.862, 10.417, 10.124], [0.318, 7.854, 8.075], [0.245, 6.421, 8.849], [4.094, 9.29, 11.492], [8.157, 9.908, 6.541], [10.225, 0.698, 10.522], [4.162, 3.597, 8.528], [4.668, 5.11, 14.517], [5.325, 8.328, 12.033], [7.372, 3.883, 5.946], [3.384, 2.216, 8.129], [7.768, 0.681, 8.682], [3.17, 9.232, 7.433], [5.41, 7.195, 6.674], [4.389, 3.133, 12.573], [7.251, 5.75, 10.054], [1.784, 9.276, 12.383], [5.585, 6.609, 8.189], [2.811, 0.039, 6.54], [3.698, 1.28, 10.808], [9.612, 7.793, 6.954], [8.996, 4.578, 7.83], [4.389, 8.449, 6.742], [5.712, 3.369, 8.042], [4.533, 7.051, 12.703], [4.275, 0.527, 21.838], [1.437, 7.618, 16.742], [5.747, 0.528, 20.453], [3.266, 0.668, 18.076], [2.982, 9.285, 22.21], [8.267, 7.527, 20.259], [1.156, 0.124, 13.054], [6.914, 9.3, 18.595], [0.798, 2.461, 16.692], [8.27, 4.028, 20.26], [7.329, 5.696, 15.126], [4.275, 4.028, 21.841], [6.859, 5.781, 20.744], [1.779, 9.382, 18.639], [0.706, 5.555, 16.731], [5.742, 7.529, 20.451], [0.176, 2.278, 22.261], [0.175, 9.279, 22.263], [6.013, 2.253, 16.59], [4.67, 0.619, 16.403], [8.403, 4.139, 18.127], [7.291, 2.233, 18.597], [1.816, 5.782, 18.597], [3.021, 0.529, 20.252], [5.423, 9.277, 22.266], [9.398, 9.033, 17.92], [9.527, 4.028, 21.841], [0.827, 7.915, 12.35], [1.608, 5.782, 20.739], [1.954, 2.236, 18.583], [7.934, 3.192, 16.464], [5.371, 4.134, 16.984], [1.612, 2.28, 20.738], [0.491, 7.531, 20.448], [10.651, 4.117, 15.489], [6.862, 2.278, 20.746], [6.088, 2.903, 14.585], [2.313, 4.015, 16.682], [5.648, 9.4, 16.756], [8.103, 7.488, 18.128], [5.747, 4.029, 20.454], [10.31, 3.792, 17.923], [1.611, 9.28, 20.736], [0.496, 0.53, 20.447], [0.173, 5.78, 22.263], [5.42, 5.779, 22.267], [9.995, 6.44, 14.491], [3.58, 4.114, 18.158], [9.525, 7.529, 21.84], [8.273, 0.522, 20.26], [4.517, 2.27, 18.231], [4.27, 6.144, 17.799], [7.103, 5.745, 18.603], [8.311, 0.413, 18.15], [3.019, 4.03, 20.256], [9.53, 0.526, 21.84], [8.233, 5.781, 22.214], [8.236, 2.28, 22.215], [0.591, 9.576, 16.958], [2.979, 5.784, 22.21], [6.932, 7.788, 16.492], [10.082, 0.937, 17.525], [6.86, 9.279, 20.744], [3.015, 7.538, 20.254], [0.494, 4.031, 20.448], [2.983, 2.281, 22.209], [4.272, 7.53, 21.839], [5.423, 2.278, 22.266], [2.912, 7.551, 18.156], [10.25, 9.491, 15.082], [8.233, 9.278, 22.217], [5.638, 5.917, 16.071], [7.169, 0.352, 16.508], [4.229, 9.185, 18.095], [9.176, 0.281, 13.106], [8.137, 8.039, 14.182], [0.802, 6.466, 13.366], [4.504, 7.764, 15.582], [2.8, 8.94, 13.637], [8.644, 3.951, 14.418], [7.885, 6.926, 12.331], [1.942, 0.572, 16.548], [3.573, 7.44, 14.102]]}, "run_times": ["melt and quench of 2 cells with the learned potential PET-MAD, 64 runs (155 atoms): 2,180 to 5,433 s each on 4 vCPUs (AMD EPYC, Intel Xeon).", "r²SCAN relaxation, 128 runs (155 atoms): 104 to 811 s each on 16 vCPUs (AMD EPYC, Intel Xeon).", "HSE06 single point, 4 runs (155 atoms): 494 to 588 s each on 16 vCPUs (AMD EPYC)."]}